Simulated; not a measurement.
{"formula": "Na2Mn2RhO6", "space_group": "C2/m", "property": "relaxed structure and formation energy", "method": {"name": "r²SCAN+U (U = 1.7 eV on Mn)", "program": "dft", "known_error": "On oxides and halides with a U in our tests, it missed measured formation enthalpies by 0.03 eV per atom and volumes by 1% on average. Its competing phases and elements may have used any of our builds. Put on one zero, their energies agreed within 0.13 meV per atom in nine of ten, but about one magnetic run in fifty ended in another state."}, "notes": ["A learned potential took the relaxation's first steps, and DFT finished it. No distortion of lower symmetry was looked for, except any that an order of spins or orbitals brings, so the crystal may be unstable against one.", "The hull is built from a list of measured and predicted phases of these elements, in the same method. Most of those were relaxed by a learned potential and then loosely by DFT, which in a few left the potential's cell as it was.", "The energies of the metals with a U, and of O₂, F₂ and Cl₂, each have a shift that is fitted to measured formation enthalpies.", "A label such as O1 counts that element's sites, in the structure's order.", "The formation energy is relative to bcc Na, Mn's fitted energy, fcc Rh and O₂'s fitted energy.", "Our list of phases has no other structure of this formula, so none was compared.", "r²SCAN+U can choose the wrong magnetic order, or give one to a crystal that really has none."], "caution": "Some of these results are doubtful; see the notes after them.", "values": {"formation_energy_eV_per_atom": -1.768, "energy_above_hull_meV_per_atom": 27, "band_gap_eV": 0.0, "states_at_fermi_level_per_eV_per_atom": 0.28, "unenhanced_sommerfeld_coefficient_mJ_per_K2_per_mol_of_atoms": 0.65, "density_g_per_cm3": 4.71, "volume_Å3_per_atom": 11.37, "magnetic_order": "ferromagnetic", "kind_of_order_is_decided_in_this_method": false, "net_moment_μB_per_formula_unit": 7.0, "dimensions_of_bonding": 3, "is_polar": false, "nearest_neighbours_Å": {"Mn–O": 1.92, "Rh–O": 2.04, "Na–O": 2.35}, "neighbours": {"Na": "6 O (2 at 2.35, 2 at 2.38 and 2 at 2.41 Å) [NaO₆ octahedron, angles 73 to 108°]", "Mn": "6 O (2 at 1.92, 2 at 1.96 and 2 at 2.09 Å) [MnO₆ octahedron, angles 82 to 99°]", "Rh": "6 O (4 at 2.04 and 2 at 2.05 Å) [RhO₆ octahedron, angles 81 to 99°]", "O1": "2 Mn at 1.96 Å, 1 Rh at 2.05 Å and 2 Na at 2.41 Å", "O2": "2 Mn at 1.92 and 2.09 Å, 1 Rh at 2.04 Å and 2 Na at 2.35 and 2.38 Å"}, "shortest_distances_of_other_pairs_Å": {"Mn–Mn": 2.9, "Na–Na": 2.92, "Mn–Rh": 2.95, "Na–Rh": 3.2, "Na–Mn": 3.21}, "lowest_mixture_of_other_formulas": [{"formula": "NaMnO2", "space_group": "Pmmn", "share_of_atoms": 0.364, "formation_energy_eV_per_atom": -2.05, "structure_is_from": "the Materials Project"}, {"formula": "NaMn2O4", "space_group": "Pnma", "share_of_atoms": 0.318, "formation_energy_eV_per_atom": -2.006, "structure_is_from": "the Materials Project"}, {"formula": "NaRh2O4", "space_group": "Pnma", "share_of_atoms": 0.318, "formation_energy_eV_per_atom": -1.293, "structure_is_from": "the Materials Project"}], "energy_above_that_mixture_meV_per_atom": 27}, "structure": {"cell": {"a": 5.27, "b": 8.793, "c": 5.684, "beta": 108.16}, "sites": [["Na", "4g", 0, 0.1662, 0], ["Mn", "4h", 0, 0.3353, 0.5], ["Rh", "2c", 0, 0, 0.5], ["O", "4i", 0.2766, 0, 0.313], ["O", "8j", 0.2204, 0.1767, 0.6924]], "relaxed_in": "r²SCAN+U (U = 1.7 eV on Mn)", "before_relaxation": {"source": "a calculated one from the Alexandria database", "space_group": "C2/m", "cell": {"a": 5.427, "b": 8.909, "c": 5.81, "beta": 108.93}, "sites": [["Na", "4g", 0, 0.1681, 0], ["Mn", "4h", 0, 0.3349, 0.5], ["Rh", "2c", 0, 0, 0.5], ["O", "4i", 0.2706, 0, 0.3159], ["O", "8j", 0.2153, 0.1742, 0.6945]]}}, "notes_on_the_results": {"notes": ["The states at the Fermi level are averaged over about 0.1 eV. Its bands overlap so little that this average may be what gives it most of them, so they and the Sommerfeld coefficient are only rough.", "Through its 6 O, Na shares edges with 3 Na, 4 Mn and 2 Rh, and corners with 4 Mn and 2 Rh. Through its 6 O, Mn shares edges with 4 Na, 3 Mn and 3 Rh, and corners with 4 Na. Through its 6 O, Rh shares edges with 4 Na and 6 Mn, and corners with 4 Na.", "The magnetic order is undecided, since the lowest states are too close to rank with confidence.", "Occupations of the d shells' natural orbitals, out of 1 for each spin, with U = 1.7 eV on Mn: Mn, majority 1.00 × 2, 0.99, 0.83, 0.50 and minority 0.27, 0.20, 0.09, 0.08, 0.07.", "The electrons with a U may settle in several states, and this is the lowest that a search found in this cell.", "It has no gap, as the valence and conduction bands overlap, by at least 0.13 eV.", "The crystal comes out as a metal with its U, which suits insulators: a U favours moments, and an order of charges or orbitals that would open a gap can be missed."]}, "run_times": {"relaxation_and_ground_state": ["The learned potential PET-OMat, first guess at the structure, which DFT may not use (11 atoms): 7 s on 4 vCPUs (Intel Xeon).", "r²SCAN+U single point, 10 runs (11 atoms, spin-polarised): from 8 s (45 k-points, light settings) to 54 s (180 k-points, light settings) on 4 vCPUs (Intel Xeon), summing to 3.4 min.", "r²SCAN+U single point, 14 runs (spin-polarised): from 6 s (22 atoms, 80 k-points, light settings) to 49 s (22 atoms, 384 k-points) on 16 vCPUs, summing to 6.4 min.", "r²SCAN+U search for the lowest filling of the orbitals, 2 runs (11 atoms, 3×3×3 k-mesh, spin-polarised, light settings): 13 to 15 s each on 4 vCPUs (Intel Xeon).", "r²SCAN+U relaxation, 3 runs (spin-polarised): from 13 s (11 atoms, 294 k-points, 7 steps) to 1.9 min (44 atoms, 90 k-points, 10 steps) on 16 vCPUs, summing to 2.9 min.", "r²SCAN+U single point with band energies, 4 runs (11 atoms, 768 k-points, spin-polarised): from 28 s (bands at 59 k-points) to 38 s (bands at 540 k-points) on 16 vCPUs (Intel Xeon), summing to 2.1 min.", "Together these used 3.3 vCPU-hours."]}}